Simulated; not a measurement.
{"formula": "ZrP2S6", "space_group": "P4_2/m", "property": "point defect", "of": {"defect": "O on S's site", "site": ["S", "8k", 0.207, 0.3066, 0.1791]}, "method": {"name": "r²SCAN supercell at one k-point, searched from several starting structures in PBEsol, corrected for its size, and set against HSE06's band edges", "program": "VASP 6.6.1, with our DFT code for the band edges and the permittivity, and pydefect 0.10.1 for the correction", "known_error": "This sort of defect wasn't checked systematically, but donors' levels deeper than 0.1 eV were 0.4 eV from measured ones on average, and anion vacancies' 0.6 eV, and localised holes were up to 0.8 eV too deep; formation energies were 0.5 eV off for Schottky and Frenkel pairs, nearly all in halides, and a like calculation of neutral oxygen vacancies was 0.8 eV off."}, "notes": ["O₂ is taken as no richer than at 1000 K and 1 bar, and all else is at 0 K.", "An electron that might trap itself beside it wasn't sought. Only the nearest neighbours are listed, so longer bonds may be left out. HSE06 often makes so wide a gap too narrow, by a few tenths of an eV or, in the widest, by over 2 eV, so levels may lie further from one edge or both than is given, and one just inside the true gap may be missed. The edges' error also passes into the formation energies of charged states, and of those with a shallow or localised carrier.", "The remaining notes are on the crystal's structure and ground state.", "The gap in r²SCAN is typically 20 to 30% too narrow, by our tests."], "caution": "Some of these results are doubtful; see the notes after them.", "structure": {"cell": {"a": 6.8, "c": 9.548}, "sites": [["Zr", "2e", 0, 0, 0.25], ["P", "4j", 0.0554, 0.3431, 0], ["S", "4j", 0.1807, 0.8405, 0], ["S", "8k", 0.207, 0.3066, 0.1791]], "relaxed_in": "r²SCAN", "starting_structure": "a calculated one from the Materials Project"}, "values": {"host_band_gap_eV": 2.5, "stable_charges": [1, 0], "transition_levels": [{"charges": "+1/0", "above_valence_band_eV": 0.13, "below_conduction_band_eV": 2.37, "kind": "hole localised at the defect"}], "formation_energy_with_fermi_level_at_valence_band_top_eV": {"+1": 0.28, "0": 0.41, "-2": 5.53}, "formation_energy_with_fermi_level_in_mid_gap_eV": 0.41, "growth_for_these_energies": {"favours_the_defect": "most", "chemical_potentials_from_elements_at_0_K_eV": {"O": -3.41, "S": -0.41}, "in_equilibrium_with": ["elemental P", "solid ZrP₂O₇ (structure by analogy)", "solid Zr₂O(PO₄)₂ from the Materials Project"]}, "unpaired_electrons": {"+1": 1, "0": 0}}, "ground_state": {"method": "r²SCAN", "program": "our DFT code", "energy_above_hull_meV_per_atom": 0, "magnetic_order": "none"}, "notes_on_the_results": {"notes": ["Charges from +2 to −2 were calculated, in a supercell of 54 atoms whose images lie 9.6 Å apart. There, at one mean-value k-point, away from Γ, VASP relaxed 15 defect structures with PBEsol, and then, with r²SCAN, the best at each charge that the defect held. A relaxation stops, often at its first step in the second functional, once it is predicted to gain under 4 meV more in the first or 8 meV in the second, and that gain is counted. One that runs out of steps may have up to 50 meV left. The size correction (after Kumagai and Oba) uses a static permittivity of 7.3 to 11.9 by axis. Of two sites it is on the one that is lowest at a charge of 0, by 0.61 eV in PBEsol. Its other charges were started only there, and on another site its levels may differ.", "Aligned by the mean electrostatic potential, HSE06's valence-band top lies 0.38 eV below r²SCAN's, and its conduction-band bottom 0.21 eV above r²SCAN's, whose gap is 1.92 eV with the supercell's settings. Unless it is said below, a deep level stays put while those edges move, so its depth changes by that edge's shift.", "At the level (+1/0) the hole is localised on a pair of S that were 3.11 Å apart. Its energy is taken from the orbital that it empties, in the distorted cell with that orbital filled, since r²SCAN would spread it out, and moves with the valence-band top from r²SCAN to HSE06. No negative state was found to be stable in the gap (though the crossing (0/−2) lies only 0.06 eV inside the conduction band).", "At a charge of 0, it has 1 P at 1.56 Å, where S had 1 P at 2.01 Å, and lies 0.6 Å off the site. At a charge of +1 the defect has the localised hole. It is shared by two S, which close from 3.11 to 2.76 Å and hold 32% of its orbital each.", "At a charge of −2 it or the atoms near it can rearrange, but the best such structure that was found misses being stable by 0.11 eV where it comes nearest: it has 1 P at 1.61 Å, where S had 1 P at 2.01 Å, and lies 0.8 Å off the site.", "At a charge of −2 at least one starting structure didn't settle, or rearranged the whole cell, and is left out.", "These further numbers aren't settled. The distortion that traps the hole costs 0.77 eV, so that its light would peak at 1.60 eV.", "With the Fermi level at the valence-band top, the formation energy is 2.09 eV at a charge of +2. By these runs that charge is never stable, and in a larger cell the defect may not keep it.", "Another form of this crystal is 1 meV per atom lower, so this one may be unstable to a distortion that this supercell can't hold."]}, "run_times": {"this_property": ["Our DFT code, r²SCAN single point (18 atoms, 36 k-points): 9 s on 4 vCPUs (AMD EPYC).", "Our DFT code, HSE06 single point with band energies (18 atoms, 32 k-points, bands at 2 k-points): 99 s on 16 vCPUs (AMD EPYC).", "Our DFT code, r²SCAN single point with band energies (18 atoms, 54 k-points, bands at 4 k-points): 12 s on 4 vCPUs (AMD EPYC).", "Our DFT code, r²SCAN DFPT Γ-point phonons, permittivity and Born charges with their ground state (18 atoms, 36 k-points, further k-points of its own for the field's response): 63 s on 16 vCPUs (AMD EPYC).", "pydefect, finite-size charge corrections, 25 runs: 3 to 6 s each on 4 vCPUs, summing to 88 s.", "Its runs, timed or not, include those on the perfect crystal, and any on an element, but not those behind its hull of competing phases."]}}